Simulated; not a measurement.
{"material": "amorphous MgSiO₃ on monolayer WSe₂", "family": "amorphous insulators on monolayer channels", "design": {"channel": "WSe2", "host": "Mg", "guest": "Si", "share": 0.5, "nitrogen": 0}, "what": "one periodic stack of amorphous MgSiO₃ and monolayer WSe₂, with two interfaces", "formula": "Mg29W12H8O91Se24Si29", "method": "A stack is periodic, with one perfect trigonal prismatic sheet of 12 formula units between the two faces of a film of the insulator. The film was melted and quenched alone by the learned potential PET-MAD, with every mass set to 25 u, and four hydrogens on each face, which extra anions balance (two H₂O in an oxide). Restraints kept it within 21 Å, the anions apart, and each hydrogen on an anion near its face. That potential, with D3's dispersion, laid the sheet on the film and set the stack's height. Then r²SCAN+rVV10 relaxed its atoms for up to about eight steps at Γ, and r²SCAN at one other k-point lined up the sheet and the film's middle by the potentials at their atoms. The insulator's edges are medians over 6 cells of the glass alone, which PET-MAD quenched and r²SCAN relaxed. They are from PBE0 with 1/ε∞ of exact exchange, in one snapshot of PET-MAD's zero-point and 300 K vibrations. The sheet is cut from the 2H crystal, as r²SCAN+rVV10 relaxes that. Its edges are the free sheet's in HSE06, each moved as spin–orbit coupling moves r²SCAN's. The code is our DFT code, but for the crystal, the spin–orbit shifts and the glass's ε∞, which are VASP's.", "check_against_measurements": {"summary": "This method failed its check, against 20 barriers for holes by photoemission on MoS₂ and WS₂ of one or more layers. A change of insulator was 1.31 eV off (root mean square), where 0.5 was allowed and predicting no change gives 1.28. The values were 1.0 eV off, and the worst, one each of TiO₂ and ZnO, 2.5 eV. Three changes of channel on silica were 0.95 eV off, against 0.57. Six conduction edges by internal photoemission were from 0.4 eV too low to 1.4 eV too high. These figures are from before hydrogen was tethered to the anions in the melt. The channel's gap, which the barrier for electrons subtracts, is unchecked, as are the density, the permittivity and the bonds.", "properties": {}}, "caveats": ["The barriers rest on the dipoles of the film's faces, which the potential and the assumed amount of hydrogen set, and the standard errors leave that out. The potential feels no long-range field, and nothing keeps a film unpolarised. So a stack's barriers are for the film's middle, between faces whose own can differ by 2 eV. An insulator that is grown on a sheet may meet it quite differently, and its screening of the sheet's gap isn't included.", "A stack has a gap if r²SCAN gives it over 0.3 eV at its one k-point. The others are averaged in, and the mean is unsound if they are the majority.", "By our own rule, a cell is partly crystallised if its cations' strongest Bragg peak is over half a perfect crystal's. Glassy ones have 0.15 to 0.4 of it, and some lie between.", "The hybrid's gaps of these glasses can miss those of real films by about 2 eV either way. Silica's is 9.9 eV against a measured 8.9 (Afanas'ev and Stesmans, 2000).", "The quick quench leaves defects in some films, such as molecules of water, or silicon with under four anions."], "against_photoemission": "This very pair wasn't compared. In the check's SiO₂ on multilayer WSe₂, the insulator's conduction edge over the channel's valence edge is 0.41 eV below one group's measured value. This design may miss by another amount.", "this_stack": {"electron_barrier_ev": 2.633, "hole_barrier_ev": 3.464, "r2scan_gap_at_one_k_point_ev": 2.277}, "mean_of_all_stacks": {"electron_barrier_ev": 2.316, "hole_barrier_ev": 3.781, "percent_with_a_gap": 100.0}, "partly_crystallised": false, "strongest_bragg_peak_of_the_cations": 0.184, "closest_pair_across_without_hydrogen": {"atoms": "Se–O", "angstrom": 2.99}, "hydrogens_on_no_anion": 0, "oxygens_with_two_or_more_hydrogens": 1, "silicons_with_under_four_anions": 0, "quench_ps": 13.8, "structure_from_learned_potential": {"lattice_angstrom": [[11.424, 0.0, 0.0], [-5.712, 9.894, 0.0], [0.0, 0.0, 26.145]], "sites_fractional": [["W", 0.1575, 0.6636, 0.0632], ["Se", 0.8244, 0.3293, 0.0005], ["Se", 0.8225, 0.3299, 0.1252], ["W", 0.3239, 0.9965, 0.0634], ["Se", 0.9907, 0.6638, 0.9996], ["Se", 0.9907, 0.6626, 0.1272], ["W", 0.1581, 0.1629, 0.0638], ["Se", 0.8238, 0.83, 0.0008], ["Se", 0.8242, 0.8293, 0.1284], ["W", 0.3243, 0.4972, 0.0633], ["Se", 0.9883, 0.1609, 0.0013], ["Se", 0.9911, 0.1633, 0.127], ["W", 0.4905, 0.8301, 0.064], ["Se", 0.1574, 0.4965, 0.9994], ["Se", 0.1583, 0.4977, 0.1266], ["W", 0.4907, 0.3299, 0.0633], ["Se", 0.1568, 0.9961, 0.0], ["Se", 0.158, 0.9966, 0.1274], ["W", 0.6571, 0.6633, 0.0643], ["Se", 0.3237, 0.3298, 0.9999], ["Se", 0.3244, 0.3305, 0.127], ["W", 0.8214, 0.9948, 0.0647], ["Se", 0.4918, 0.6642, 0.0002], ["Se", 0.4898, 0.663, 0.1276], ["W", 0.655, 0.1611, 0.0632], ["Se", 0.3247, 0.8301, 0.9997], ["Se", 0.3231, 0.8299, 0.1273], ["W", 0.8237, 0.498, 0.0631], ["Se", 0.4906, 0.1633, 0.9993], ["Se", 0.4898, 0.1632, 0.1269], ["W", 0.9908, 0.8297, 0.064], ["Se", 0.6572, 0.4977, 0.9999], ["Se", 0.6569, 0.4955, 0.1273], ["W", 0.9919, 0.3308, 0.0634], ["Se", 0.6569, 0.9952, 0.0003], ["Se", 0.6558, 0.9968, 0.128], ["O", 0.8847, 0.1643, 0.5329], ["Si", 0.8154, 0.0392, 0.5743], ["Mg", 0.4525, 0.804, 0.6876], ["O", 0.0591, 0.247, 0.3841], ["O", 0.32, 0.5629, 0.4405], ["Mg", 0.3661, 0.8797, 0.3197], ["O", 0.1101, 0.0683, 0.3412], ["O", 0.778, 0.3829, 0.6146], ["O", 0.3302, 0.5632, 0.3487], ["O", 0.5878, 0.264, 0.8212], ["O", 0.9129, 0.7795, 0.5072], ["O", 0.9179, 0.9755, 0.5841], ["Si", 0.7223, 0.4048, 0.8338], ["Si", 0.0619, 0.3789, 0.2745], ["Si", 0.7101, 0.8885, 0.8477], ["Si", 0.8087, 0.4987, 0.5712], ["O", 0.531, 0.1654, 0.4419], ["O", 0.7231, 0.5395, 0.8177], ["Mg", 0.6212, 0.3321, 0.6623], ["Mg", 0.8931, 0.6321, 0.7712], ["O", 0.534, 0.4385, 0.6451], ["O", 0.693, 0.9243, 0.54], ["Si", 0.3014, 0.5516, 0.5039], ["O", 0.3362, 0.4844, 0.8014], ["O", 0.9831, 0.2917, 0.8104], ["Si", 0.3535, 0.6055, 0.2864], ["O", 0.0426, 0.8912, 0.2625], ["Mg", 0.9423, 0.4535, 0.6736], ["Si", 0.1583, 0.9869, 0.3005], ["O", 0.0778, 0.0088, 0.7606], ["O", 0.9596, 0.4091, 0.4418], ["O", 0.3881, 0.2889, 0.7823], ["O", 0.0361, 0.8685, 0.4168], ["O", 0.0962, 0.7289, 0.7665], ["O", 0.8294, 0.5943, 0.3206], ["O", 0.9161, 0.4789, 0.5354], ["O", 0.3035, 0.5336, 0.6044], ["Mg", 0.0963, 0.1386, 0.7071], ["O", 0.8568, 0.4317, 0.8004], ["O", 0.0872, 0.2528, 0.2828], ["Mg", 0.8739, 0.7605, 0.2813], ["Si", 0.8943, 0.7976, 0.4468], ["O", 0.5019, 0.1485, 0.6343], ["O", 0.7279, 0.0112, 0.8813], ["O", 0.7891, 0.1082, 0.6226], ["Si", 0.87, 0.6816, 0.6654], ["Si", 0.4539, 0.6674, 0.5995], ["Mg", 0.1039, 0.8123, 0.5222], ["O", 0.2728, 0.9714, 0.4573], ["Mg", 0.8202, 0.423, 0.3176], ["O", 0.1258, 0.1758, 0.6338], ["Mg", 0.1681, 0.4106, 0.8425], ["O", 0.8448, 0.5505, 0.6998], ["Mg", 0.2547, 0.3678, 0.3956], ["O", 0.7297, 0.6866, 0.6706], ["Mg", 0.1872, 0.3728, 0.6436], ["Si", 0.4558, 0.1926, 0.7837], ["O", 0.0786, 0.6738, 0.4677], ["O", 0.4578, 0.5501, 0.2719], ["O", 0.3302, 0.3345, 0.3364], ["O", 0.0967, 0.2546, 0.8876], ["O", 0.405, 0.7611, 0.281], ["O", 0.7563, 0.3977, 0.8939], ["O", 0.0378, 0.4035, 0.6254], ["Si", 0.5663, 0.9407, 0.4117], ["O", 0.1776, 0.7568, 0.5746], ["O", 0.8708, 0.0591, 0.3269], ["Mg", 0.9155, 0.1424, 0.8591], ["O", 0.5131, 0.3501, 0.2706], ["O", 0.5005, 0.1001, 0.2638], ["Mg", 0.765, 0.091, 0.6956], ["O", 0.0666, 0.4908, 0.7448], ["O", 0.521, 0.0112, 0.3669], ["Si", 0.9134, 0.9364, 0.7626], ["O", 0.4564, 0.1905, 0.3492], ["O", 0.4901, 0.6551, 0.6667], ["O", 0.4117, 0.6896, 0.5295], ["O", 0.7244, 0.0408, 0.4175], ["O", 0.8357, 0.7732, 0.7659], ["O", 0.4796, 0.9208, 0.463], ["Si", 0.5677, 0.1743, 0.3814], ["O", 0.9754, 0.3975, 0.3192], ["O", 0.4633, 0.8119, 0.6126], ["O", 0.7521, 0.3455, 0.2479], ["Mg", 0.8854, 0.2963, 0.5818], ["O", 0.7088, 0.7565, 0.8761], ["O", 0.5743, 0.6419, 0.5784], ["O", 0.352, 0.041, 0.7954], ["Si", 0.16, 0.6554, 0.7322], ["O", 0.294, 0.7569, 0.3847], ["O", 0.5809, 0.5083, 0.3539], ["O", 0.8331, 0.8971, 0.44], ["Mg", 0.37, 0.1043, 0.5811], ["Mg", 0.9045, 0.2849, 0.3868], ["O", 0.205, 0.5122, 0.2608], ["O", 0.9661, 0.342, 0.2225], ["Si", 0.2757, 0.2636, 0.5072], ["O", 0.8869, 0.0241, 0.7192], ["Si", 0.0217, 0.5195, 0.4846], ["O", 0.5262, 0.5261, 0.7378], ["Si", 0.427, 0.032, 0.4755], ["Mg", 0.6546, 0.6549, 0.7981], ["O", 0.133, 0.6553, 0.6713], ["O", 0.2838, 0.1064, 0.2682], ["Si", 0.0854, 0.0731, 0.5858], ["O", 0.3193, 0.7133, 0.7431], ["Mg", 0.1595, 0.8354, 0.6372], ["Si", 0.4652, 0.4371, 0.309], ["O", 0.1658, 0.989, 0.5854], ["O", 0.8738, 0.6456, 0.603], ["O", 0.533, 0.7889, 0.3947], ["Mg", 0.1943, 0.9276, 0.7551], ["Si", 0.5708, 0.5749, 0.6767], ["O", 0.004, 0.8195, 0.6756], ["O", 0.7874, 0.6522, 0.4185], ["O", 0.7566, 0.7647, 0.333], ["O", 0.5208, 0.2045, 0.7251], ["O", 0.1468, 0.5118, 0.5164], ["O", 0.2484, 0.3399, 0.7138], ["O", 0.5609, 0.9993, 0.7013], ["O", 0.5865, 0.7925, 0.8088], ["O", 0.7208, 0.2759, 0.3663], ["O", 0.3064, 0.9557, 0.6894], ["Mg", 0.7641, 0.72, 0.5571], ["Si", 0.4671, 0.0656, 0.6877], ["Mg", 0.1606, 0.7991, 0.4096], ["Mg", 0.7716, 0.914, 0.3718], ["O", 0.2645, 0.2367, 0.4464], ["O", 0.1289, 0.1622, 0.5325], ["O", 0.238, 0.6023, 0.857], ["O", 0.2193, 0.9166, 0.338], ["O", 0.3901, 0.2576, 0.5418], ["O", 0.861, 0.9731, 0.8172], ["Si", 0.3672, 0.6724, 0.3935], ["O", 0.8459, 0.2801, 0.721], ["Mg", 0.1889, 0.0584, 0.4119], ["Mg", 0.1627, 0.5913, 0.5979], ["Si", 0.4375, 0.1915, 0.287], ["O", 0.4501, 0.0346, 0.5354], ["Si", 0.0286, 0.1545, 0.333], ["Mg", 0.4998, 0.889, 0.5439], ["O", 0.3286, 0.4267, 0.5154], ["Mg", 0.5098, 0.4467, 0.5667], ["Mg", 0.8146, 0.0297, 0.4782], ["Si", 0.3666, 0.4057, 0.7568], ["Si", 0.9325, 0.3618, 0.7703], ["Si", 0.7359, 0.627, 0.3597], ["Mg", 0.3849, 0.6794, 0.8069], ["O", 0.6892, 0.5011, 0.5416], ["H", 0.9719, 0.2779, 0.2], ["H", 0.5974, 0.1434, 0.2602], ["H", 0.7034, 0.3727, 0.2252], ["H", 0.8258, 0.3401, 0.2293], ["H", 0.1424, 0.2378, 0.9148], ["H", 0.1969, 0.6455, 0.8748], ["H", 0.7718, 0.7699, 0.9031], ["H", 0.6919, 0.316, 0.911]]}, "structure_after_r2scan": {"lattice_angstrom": [[11.424, 0.0, 0.0], [-5.712, 9.894, 0.0], [0.0, 0.0, 26.145]], "sites_fractional": [["W", 0.1269, 0.615, 0.0633], ["Se", 0.7928, 0.2801, 0.0002], ["Se", 0.7919, 0.2799, 0.1257], ["W", 0.2933, 0.9487, 0.0637], ["Se", 0.9602, 0.6157, 0.9997], ["Se", 0.9605, 0.6139, 0.1279], ["W", 0.1267, 0.1143, 0.064], ["Se", 0.7942, 0.7819, 0.0013], ["Se", 0.7937, 0.7813, 0.1283], ["W", 0.2947, 0.4491, 0.063], ["Se", 0.9587, 0.1128, 0.0003], ["Se", 0.9607, 0.1158, 0.1279], ["W", 0.4605, 0.7813, 0.064], ["Se", 0.1275, 0.449, 0.999], ["Se", 0.1296, 0.4496, 0.1263], ["W", 0.4607, 0.2812, 0.0637], ["Se", 0.1263, 0.9479, 1.0], ["Se", 0.1281, 0.949, 0.1283], ["W", 0.626, 0.6142, 0.0643], ["Se", 0.2938, 0.2807, 0.9999], ["Se", 0.294, 0.2824, 0.1275], ["W", 0.7923, 0.9484, 0.0645], ["Se", 0.4618, 0.616, 0.9995], ["Se", 0.4591, 0.6142, 0.128], ["W", 0.6244, 0.1121, 0.0633], ["Se", 0.2942, 0.7821, 0.9998], ["Se", 0.293, 0.7815, 0.1276], ["W", 0.7933, 0.449, 0.0633], ["Se", 0.4597, 0.1145, 0.9993], ["Se", 0.4597, 0.1145, 0.1277], ["W", 0.9616, 0.7819, 0.0645], ["Se", 0.6264, 0.4489, 0.9999], ["Se", 0.6269, 0.4474, 0.1279], ["W", 0.9618, 0.282, 0.0632], ["Se", 0.6263, 0.9465, 0.9998], ["Se", 0.6254, 0.9478, 0.1283], ["O", 0.8892, 0.1756, 0.533], ["Si", 0.8195, 0.0503, 0.5746], ["Mg", 0.4585, 0.8125, 0.6878], ["O", 0.0673, 0.2647, 0.3828], ["O", 0.3188, 0.5713, 0.4389], ["Mg", 0.3679, 0.8923, 0.3186], ["O", 0.114, 0.0833, 0.3398], ["O", 0.7845, 0.3924, 0.6155], ["O", 0.326, 0.5707, 0.3463], ["O", 0.6019, 0.2743, 0.8213], ["O", 0.9195, 0.791, 0.507], ["O", 0.9227, 0.9869, 0.5833], ["Si", 0.7341, 0.4165, 0.8346], ["Si", 0.0668, 0.3947, 0.2726], ["Si", 0.7203, 0.8984, 0.8483], ["Si", 0.8151, 0.5075, 0.5719], ["O", 0.5393, 0.1756, 0.4411], ["O", 0.7327, 0.5501, 0.819], ["Mg", 0.6261, 0.3403, 0.6622], ["Mg", 0.9024, 0.6427, 0.7719], ["O", 0.5407, 0.448, 0.6448], ["O", 0.6945, 0.9373, 0.5407], ["Si", 0.3059, 0.561, 0.5025], ["O", 0.3458, 0.4936, 0.8021], ["O", 0.9928, 0.3033, 0.8127], ["Si", 0.355, 0.6176, 0.2845], ["O", 0.0505, 0.9059, 0.2617], ["Mg", 0.9508, 0.4633, 0.6749], ["Si", 0.1656, 0.0043, 0.2995], ["O", 0.0871, 0.0179, 0.7615], ["O", 0.9651, 0.4252, 0.4415], ["O", 0.4017, 0.3013, 0.7836], ["O", 0.0397, 0.8777, 0.4152], ["O", 0.1054, 0.7393, 0.7672], ["O", 0.8349, 0.608, 0.3226], ["O", 0.9237, 0.4899, 0.5363], ["O", 0.3115, 0.5407, 0.6038], ["Mg", 0.1057, 0.1466, 0.707], ["O", 0.8676, 0.4439, 0.8004], ["O", 0.0946, 0.2703, 0.2813], ["Mg", 0.884, 0.7736, 0.2828], ["Si", 0.9003, 0.811, 0.4468], ["O", 0.5046, 0.1571, 0.6346], ["O", 0.7391, 0.0197, 0.8833], ["O", 0.7979, 0.1204, 0.6236], ["Si", 0.8782, 0.6929, 0.6656], ["Si", 0.4608, 0.6759, 0.5993], ["Mg", 0.109, 0.8251, 0.5252], ["O", 0.2788, 0.9849, 0.4563], ["Mg", 0.8248, 0.4363, 0.3171], ["O", 0.133, 0.1846, 0.6335], ["Mg", 0.1795, 0.4187, 0.8449], ["O", 0.8554, 0.5633, 0.7002], ["Mg", 0.2625, 0.3792, 0.3952], ["O", 0.7369, 0.6962, 0.6703], ["Mg", 0.1943, 0.3818, 0.644], ["Si", 0.4681, 0.204, 0.7848], ["O", 0.0862, 0.6879, 0.4698], ["O", 0.4596, 0.5629, 0.2705], ["O", 0.3367, 0.3462, 0.3355], ["O", 0.1071, 0.2602, 0.8893], ["O", 0.4074, 0.7738, 0.2801], ["O", 0.7702, 0.4145, 0.8947], ["O", 0.0461, 0.4149, 0.6262], ["Si", 0.5656, 0.9455, 0.4102], ["O", 0.1891, 0.7697, 0.5757], ["O", 0.8778, 0.0795, 0.3257], ["Mg", 0.9264, 0.1514, 0.8606], ["O", 0.5201, 0.3662, 0.2699], ["O", 0.5055, 0.1146, 0.2626], ["Mg", 0.7736, 0.1006, 0.6967], ["O", 0.0774, 0.5009, 0.7458], ["O", 0.5246, 0.0207, 0.3655], ["Si", 0.9226, 0.946, 0.763], ["O", 0.4673, 0.2067, 0.3485], ["O", 0.4976, 0.6643, 0.6662], ["O", 0.417, 0.698, 0.5283], ["O", 0.7234, 0.0442, 0.4169], ["O", 0.8443, 0.7827, 0.7663], ["O", 0.4787, 0.9274, 0.4614], ["Si", 0.5755, 0.1844, 0.3804], ["O", 0.9849, 0.4175, 0.318], ["O", 0.4657, 0.8181, 0.6125], ["O", 0.7578, 0.3683, 0.247], ["Mg", 0.8937, 0.3069, 0.5828], ["O", 0.7193, 0.7644, 0.875], ["O", 0.5811, 0.6519, 0.5773], ["O", 0.3635, 0.0531, 0.7976], ["Si", 0.1693, 0.6655, 0.7333], ["O", 0.2918, 0.7651, 0.3824], ["O", 0.585, 0.5269, 0.3526], ["O", 0.8439, 0.9146, 0.4404], ["Mg", 0.3748, 0.1135, 0.5804], ["Mg", 0.9165, 0.3063, 0.3853], ["O", 0.2083, 0.527, 0.2566], ["O", 0.9646, 0.3501, 0.222], ["Si", 0.2802, 0.2729, 0.5059], ["O", 0.8956, 0.033, 0.7196], ["Si", 0.0283, 0.5326, 0.4854], ["O", 0.535, 0.5363, 0.7378], ["Si", 0.4327, 0.0427, 0.4743], ["Mg", 0.6637, 0.6649, 0.799], ["O", 0.1434, 0.6664, 0.6723], ["O", 0.2912, 0.1235, 0.2674], ["Si", 0.09, 0.0832, 0.5848], ["O", 0.3284, 0.723, 0.7446], ["Mg", 0.1681, 0.8449, 0.6388], ["Si", 0.4699, 0.4519, 0.3078], ["O", 0.1692, 0.9976, 0.5835], ["O", 0.8817, 0.6549, 0.6033], ["O", 0.5291, 0.7932, 0.3932], ["Mg", 0.2056, 0.9388, 0.7579], ["Si", 0.5783, 0.5843, 0.6768], ["O", 0.0112, 0.8324, 0.6746], ["O", 0.7876, 0.666, 0.4195], ["O", 0.7666, 0.7829, 0.3336], ["O", 0.5293, 0.2135, 0.7256], ["O", 0.1521, 0.5217, 0.5164], ["O", 0.2593, 0.3484, 0.7142], ["O", 0.5679, 0.0086, 0.7008], ["O", 0.5953, 0.8037, 0.8098], ["O", 0.729, 0.2857, 0.3653], ["O", 0.313, 0.9655, 0.6912], ["Mg", 0.7702, 0.7262, 0.5568], ["Si", 0.4738, 0.0747, 0.6881], ["Mg", 0.165, 0.8101, 0.4111], ["Mg", 0.7865, 0.9352, 0.3718], ["O", 0.2688, 0.2449, 0.4452], ["O", 0.1336, 0.1738, 0.5319], ["O", 0.2501, 0.6102, 0.8601], ["O", 0.228, 0.9383, 0.3385], ["O", 0.3945, 0.2671, 0.5409], ["O", 0.8709, 0.9833, 0.8177], ["Si", 0.3642, 0.6798, 0.3914], ["O", 0.8566, 0.2896, 0.7224], ["Mg", 0.1951, 0.0676, 0.4095], ["Mg", 0.1726, 0.603, 0.5986], ["Si", 0.4449, 0.2075, 0.2866], ["O", 0.457, 0.0466, 0.5343], ["Si", 0.0361, 0.1726, 0.3316], ["Mg", 0.4993, 0.896, 0.5438], ["O", 0.3334, 0.4361, 0.5133], ["Mg", 0.5148, 0.4559, 0.5659], ["Mg", 0.8139, 0.0396, 0.4787], ["Si", 0.3769, 0.4154, 0.7576], ["Si", 0.9433, 0.3723, 0.7716], ["Si", 0.7404, 0.643, 0.3601], ["Mg", 0.3938, 0.689, 0.8087], ["O", 0.6957, 0.5099, 0.5421], ["H", 0.9555, 0.2709, 0.2049], ["H", 0.6021, 0.1534, 0.261], ["H", 0.7013, 0.3889, 0.2258], ["H", 0.8259, 0.3588, 0.2266], ["H", 0.1556, 0.2376, 0.9135], ["H", 0.2115, 0.6531, 0.8798], ["H", 0.7878, 0.7741, 0.8988], ["H", 0.7348, 0.3264, 0.9101]]}, "definitions": "The barrier for holes is the channel's valence edge less the insulator's, and that for electrons is the insulator's conduction edge less the channel's. By our own rule, the glass's valence edge passes over one filled level for every 20 anions, which in oxides usually puts it 0.2 to 0.7 eV under the highest, and with nitrogen can put it further. Its conduction edge passes over up to as many empty levels that are spread over fewer than ten atoms.", "run_times": ["r²SCAN and HSE06 on the channel in our DFT code, 2 runs (3 to 12 atoms): 24 to 45 s each on 16 vCPUs (AMD EPYC, Intel Xeon).", "melt, quench and vibrations of the glass with PET-MAD, 6 runs (120 atoms): 3,242 to 4,259 s each on 4 vCPUs (AMD EPYC).", "r²SCAN relaxation of the glass in our DFT code, 6 runs (120 atoms): 161 to 710 s each on 16 vCPUs (Intel Xeon).", "levels of the glass in our DFT code, once with HSE06 and twice with dielectric-dependent PBE0, 6 runs (120 atoms): 285 to 844 s each on 16 vCPUs (AMD EPYC, Intel Xeon).", "melt and quench of the film with PET-MAD, 16 runs (157 atoms): 1,236 to 3,500 s each on 4 vCPUs (AMD EPYC, Intel Xeon).", "relaxation of the sheet on the film with PET-MAD and D3, 16 runs (193 atoms): 312 to 792 s each on 4 vCPUs (AMD EPYC, Intel Xeon).", "r²SCAN+rVV10 relaxation of the stack in our DFT code, 16 runs (193 atoms): 72 to 167 s each on 16 vCPUs (AMD EPYC, Intel Xeon)."]}